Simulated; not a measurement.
{"formula": "Sr2PdH4", "space_group": "Pnma", "property": "lattice thermal conductivity", "of": {"temperature_K": 600}, "method": {"name": "the phonons' Boltzmann equation with three-phonon, four-phonon and isotope scattering, and wave-like tunnelling between branches, on forces from r²SCAN", "program": "The DFT code, phono3py 4.13 and FourPhonon 1.3, with our own scripts for the force constants", "known_error": "In our tests near 300 K, some in PBEsol, crystals that were too anharmonic for this method or had imaginary modes came out at 0.3 to 4 times the measured value."}, "notes": ["The crystal is taken as perfectly ordered, and any mixing of its elements on one kind of site, as in a solid solution, would usually lower the conductivity, and greatly if their masses differ widely.", "An element's sites are numbered in the order in which the structure lists them.", "Wavevectors q are in the reciprocal axes of the conventional cell.", "The remaining notes are on the crystal's structure and ground state.", "The gap in r²SCAN is typically 20 to 30% too narrow, by our tests."], "caution": "Some of these results are doubtful; see the notes after them.", "values": {"conductivity_W_per_m_K": null}, "structure": {"cell": {"a": 7.614, "b": 5.49, "c": 9.693}, "sites": [["Sr", "4c", 0.0102, 0.25, 0.1689], ["Sr", "4c", 0.3502, 0.25, 0.9081], ["Pd", "4c", 0.2602, 0.25, 0.5835], ["H", "4c", 0.1766, 0.25, 0.4107], ["H", "4c", 0.4908, 0.25, 0.6013], ["H", "8d", 0.1751, 0.5162, 0.6571]], "relaxed_in": "r²SCAN", "starting_structure": "a calculated one from the Materials Project"}, "ground_state": {"method": "r²SCAN", "program": "dft", "energy_above_hull_meV_per_atom": 0, "magnetic_order": "none"}, "notes_on_the_results": {"notes": ["The conductivity isn't settled, since in displacements as large as thermal motion's at 600 K the cubic forces are 38.7% of the harmonic ones, and we trust force constants of the lattice at rest only up to 30%. The fitted force constants give no imaginary phonon.", "Its phonons' widths are on average 37.2% of their frequencies, counting none as over 100%, where we trust this perturbation theory only up to 8%. Without four-phonon scattering, whose calculated rates are unsure once they are so high, the mean width would be 12.7%. The solution itself came to 1.02 W/(m K), as a mean over directions. That and the figures below may be far off, and count as no values. In our tests, crystals that were too anharmonic mostly came out at 0.4 to 0.9 times their measured conductivities, but CuI at 4 times. The force constants were fitted to the forces in 50 randomly displaced supercells, with Born charges found by perturbation theory with r²SCAN.", "By direction, the solution came to 1.02 W/(m K) along a, 1.01 along b and 1.03 along c.", "The heat capacity is 2.42 MJ/(m³ K). In displacements as large as classical thermal motion's, the cubic forces are 39% of the harmonic ones. The strongest bonds set that figure, which says little of a loosely held atom. Over all the modes, most of which carry little heat, the phonons' widths are on average 37.2% of their frequencies, and would be 12.7% without four-phonon scattering. Four-phonon collisions make 29% of the scattering of those that carry the heat.", "Half of the heat is carried by phonons below 42 cm⁻¹, and nine tenths below 99, in a spectrum that reaches 1479 and whose widest gap runs from 619 to 1246. Half is carried by free paths of over 11 nm, in modes that hold 0.46% of the heat capacity. Half is carried by phonons that are faster than 2.3 km/s, and half by those that live longer than 3.8 ps. These medians follow whichever modes still carry the heat, so more scattering can raise them.", "By frequency, in steps of 20 cm⁻¹ from zero, the shares of the heat are 11, 33, 30, 12, 5, 4 and 4%, with 2% above 140. By branch, counted from the lowest at each wavevector, the first 6 carry 25, 24, 24, 4, 6 and 1%, and the other 78 together 17%.", "These are the 8 modes with the largest shares of the heat on this mesh of 225 wavevectors, each with its number of equivalent wavevectors, its frequency, speed and lifetime, and their joint share: branch 3 at q = (1/5, 1/9, 1/5), ×8, 53 cm⁻¹, 3.5 km/s, 3.8 ps, 3.8%; branch 3 at q = (0, 0, 1/5), ×2, 29 cm⁻¹, 4.1 km/s, 9.5 ps, 3.6%; branch 3 at q = (1/5, 0, 1/5), ×4, 45 cm⁻¹, 3.6 km/s, 5.4 ps, 3.4%; branch 3 at q = (0, 1/9, 1/5), ×4, 41 cm⁻¹, 4.0 km/s, 5.2 ps, 3.3%; branch 2 at q = (0, 0, 1/5), ×2, 17 cm⁻¹, 2.5 km/s, 23 ps, 3.2%; branch 3 at q = (1/5, 1/9, 0), ×4, 47 cm⁻¹, 3.9 km/s, 3.8 ps, 2.7%; branch 2 at q = (0, 1/9, 0), ×2, 18 cm⁻¹, 2.6 km/s, 18 ps, 2.7%; branch 1 at q = (1/5, 0, 0), ×2, 20 cm⁻¹, 2.2 km/s, 17 ps, 2.6%. The modes nearest Γ also stand for the longer waves that the mesh misses, so their shares, and those of the lowest frequencies, depend on the mesh. The four-phonon rates are sampled at random, so the lifetime and share of a mode that is scattered mostly that way can be far off.", "It would be 32% higher without four-phonon scattering, the same with one isotope of each element, and the same by relaxation times, which treat every collision as resisting the flow. Tunnelling between modes gives 35% of it, or 0.36 W/(m K), which is left out of the shares of the heat above. Our own correction for the longest sound waves, which phono3py's mesh samples poorly, gives 12% of the conductivity. In grains of 100 nm, whose walls scatter every phonon, it is 0.92 W/(m K), or 90% as much. That includes 0.36 W/(m K) of tunnelling, which was calculated again with the walls' scattering added to the modes' widths. Of the heat in those grains, tunnelling aside, half is carried below 45 cm⁻¹ and nine tenths below 106, and the lowest three branches carry 68%. With tunnelling, the conductivity within such a grain is 0.93 W/(m K) along a, 0.92 along b and 0.91 along c. Tunnelling isn't calculated again for the mean values without four-phonon scattering and with one isotope of each element, but is held at 0.36 W/(m K).", "By the fitted force constants, the lowest optical mode at Γ is 59 cm⁻¹, moving the atoms mostly along a, with 59% of its kinetic energy on Sr (46% on Sr2 and 12% on Sr1) and 41% on Pd; and the lowest mode of the waves that double the cell, at q = (0, 0, 1/2), is 38 cm⁻¹, moving the atoms mostly along a, with 60% of its kinetic energy on Sr (35% on Sr2 and 26% on Sr1) and 38% on Pd. Under 40 cm⁻¹ the fit can be off by tens of cm⁻¹, and can hide a weak instability. A mode can be low because its atoms are heavy, so these shares needn't show which atom is held most loosely.", "At 600 K its phonons are strongly damped. Heat then also shifts their frequencies, which is left out, and can change the value by a third or more. The widths and the four-phonon share may be too high, and the conductivity too low, since the crystal has stiff bonds, with phonons up to 1479 cm⁻¹, and where such bonds swing, as in a molecular ion, this method can overstate four-phonon scattering. Hydrogen's zero-point motion is large, and its effect on the force constants is left out. In our test, r²SCAN gave LiH 1.5 times its measured conductivity, and NaH 3 times a pressed pellet's.", "A separate calculation of its harmonic spectrum, by frozen waves, found no imaginary mode at its own wavevectors."]}, "run_times": {"this_property": ["Drawing of randomly displaced supercells: 3 s on 4 vCPUs (AMD EPYC).", "r²SCAN single point, 54 runs: from 11 s (112 atoms, 3 k-points) to 56 s (140 atoms, 9 k-points) on 16 vCPUs, summing to 21 min.", "r²SCAN DFPT permittivity and Born charges with their ground state (28 atoms, 54 k-points, further k-points of its own for the field's response): 29 s on 16 vCPUs (AMD EPYC).", "phono3py and FourPhonon, phonon Boltzmann transport with three-phonon scattering and randomly sampled four-phonon processes, after a fit of force constants to given forces (28 atoms, 225 three-phonon q-points): 5.5 min on 16 vCPUs (AMD EPYC).", "Together these used 7.1 vCPU-hours."]}}